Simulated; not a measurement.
{"formula": "SrCa2PbBr8", "space_group": "P2/m", "property": "electric field gradients and quadrupole couplings", "method": {"name": "r²SCAN+rVV10", "program": "dft", "known_error": "In our tests on 74 crystals, 83 quadrupole couplings of various elements lay typically 10% from the measured ones, and within 25% four times in five, though small ones can be far off."}, "notes": ["The gradients are for atoms at rest. Vzz is the tensor's principal value of largest size. A coupling is the size of eQVzz/h, for the isotope's tabulated quadrupole moment Q (Stone, IAEA, INDC(NDS)-0833, 2021). A site's number counts its element's sites in the structure's order.", "Spin–orbit coupling is left out, which can move the gradients at and beside Pb. In our tests it moved some heavy elements' by next to nothing, and Bi's in Bi₂Se₃ by over half.", "We haven't compared a gradient at Pb with measurement, so the known error doesn't cover it.", "The remaining notes are on the crystal's structure and ground state.", "Without spin–orbit coupling, the gap in r²SCAN+rVV10 of a halide of Tl or Pb is typically about 10% too narrow.", "With spin–orbit coupling a gap in r²SCAN+rVV10 is usually too narrow, so it needn't be nearer the real one than the gap without."], "caution": "Some of these results are doubtful; see the notes after them.", "values": {"sites": {"Sr": {"Vzz_1e21_V_per_m2": 0.9, "asymmetry": 0.86, "isotope": "87Sr", "quadrupole_coupling_size_MHz": 6.61, "highest_NQR_line_MHz": 1.03}, "Ca": {"Vzz_1e21_V_per_m2": 0.73, "asymmetry": 0.82, "isotope": "43Ca", "quadrupole_coupling_size_MHz": 0.715, "highest_NQR_line_MHz": 0.142}, "Pb": {"Vzz_1e21_V_per_m2": 4.01, "asymmetry": 0.57}, "Br1": {"Vzz_1e21_V_per_m2": -9.78, "asymmetry": 0.06, "Vzz_axis": "at 82° to its shortest bond (to Ca)", "isotope": "79Br", "quadrupole_coupling_size_MHz": 73.0, "highest_NQR_line_MHz": 36.5}, "Br2": {"Vzz_1e21_V_per_m2": -13.1, "asymmetry": 0.76, "Vzz_axis": "at 79° to its shortest bond (to Ca)", "isotope": "79Br", "quadrupole_coupling_size_MHz": 97.6, "highest_NQR_line_MHz": 53.3}, "Br3": {"Vzz_1e21_V_per_m2": -11.9, "asymmetry": 0.96, "Vzz_axis": "at 78° to its shortest bond (to Ca)", "isotope": "79Br", "quadrupole_coupling_size_MHz": 89.2, "highest_NQR_line_MHz": 51.0}}}, "structure": {"cell": {"a": 6.648, "b": 8.827, "c": 7.019, "beta": 89.93}, "sites": [["Sr", "1a", 0, 0, 0], ["Ca", "2l", 0.5, 0.2506, 0.5], ["Pb", "1b", 0, 0.5, 0], ["Br", "2m", 0.2618, 0, 0.3551], ["Br", "2n", 0.2593, 0.5, 0.3555], ["Br", "4o", 0.2587, 0.2507, 0.8418]], "relaxed_in": "r²SCAN+rVV10", "starting_structure": "a calculated one from the Alexandria database"}, "ground_state": {"method": "r²SCAN+rVV10", "program": "dft", "energy_above_hull_meV_per_atom": 32, "magnetic_order": "none"}, "notes_on_the_results": {"notes": ["By Löwdin's projections, Br1's p orbital along the axis of Vzz holds 1.89 electrons, and the two across it 1.81 each on average; Br2's p orbital along the axis of Vzz holds 1.91 electrons, and the two across it 1.79 each on average; Br3's p orbital along the axis of Vzz holds 1.89 electrons, and the two across it 1.78 each on average. These counts move charge from anions to cations, so they compare only between sites with like neighbours, and to about 0.03 electron. In our tests an imbalance of under 0.2 electron followed the gradient poorly.", "Where the asymmetry is near 1, Vzz's sign and axis say little."]}, "run_times": {"this_property": ["r²SCAN+rVV10 single point with electric field gradients (12 atoms, 96 k-points): 5 s on 16 vCPUs (AMD EPYC).", "r²SCAN+rVV10 single point (12 atoms, 96 k-points): 14 s on 16 vCPUs (Intel Xeon).", "Together these used 5.1 vCPU-minutes."]}}